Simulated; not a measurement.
{"formula": "KMnPuS3", "space_group": "Cmcm", "property": "Bader charges", "method": {"name": "r²SCAN+rVV10, with Bader's analysis of the density", "program": "our DFT code", "known_error": "In our tests on over 100 crystals, our DFT code's and VASP's mean charges of an element differed by 0.01 e in the median, and by about 0.3 e at most, in perchlorates, where our DFT code's match a calculation with all the electrons."}, "notes": ["Sites are numbered by element in the order of the structure's list, and are given only where an element's atoms differ by 0.05 e or more.", "A Bader charge is not an oxidation state: in a salt it's usually smaller, and in an alloy it also counts how the atoms share the space.", "Our own script averages the atoms' charges, and gives any maximum of the density on a bond between two like atoms of a non-metal or metalloid to those atoms.", "The values leave out spin–orbit coupling.", "The remaining notes are on the crystal's structure and ground state.", "A partly filled 5f shell has several states in r²SCAN, and a calculation can end in one that is up to 0.1 eV per atom above the lowest, with another gap and another ranking of the magnetic orders.", "r²SCAN puts the filled 5f levels of plutonium too high and the empty ones too low, so the real gap may be much wider than r²SCAN's.", "With spin–orbit coupling a gap in r²SCAN+rVV10 is usually too narrow, so it needn't be nearer the real one than the gap without.", "r²SCAN+rVV10 can choose the wrong magnetic order, or give one to a crystal that really has none."], "caution": "The crystal's structure or ground state is in some doubt; see the notes after the results.", "structure": {"cell": {"a": 4.095, "b": 13.695, "c": 10.856}, "sites": [["K", "4c", 0, 0.2564, 0.25], ["Mn", "4c", 0, 0.5349, 0.25], ["Pu", "4a", 0, 0, 0], ["S", "4c", 0, 0.9388, 0.25], ["S", "8f", 0, 0.3727, 0.5685]], "relaxed_in": "r²SCAN+rVV10", "starting_structure": "a calculated one from the Alexandria database"}, "values": {"mean_charges_e": {"K": 0.84, "Mn": 1.1, "Pu": 1.79, "S": -1.24}, "charges_of_unlike_sites_e": {"S1": -1.28, "S2": -1.23}, "mean_basin_volumes_Å3": {"K": 21.5, "Mn": 13.1, "Pu": 20.3, "S": 32.4}}, "ground_state": {"method": "r²SCAN+rVV10", "program": "our DFT code", "energy_above_hull_meV_per_atom": 33, "magnetic_order": "antiferromagnetic"}, "notes_on_the_results": {"notes": ["The remaining notes are on the crystal's structure and ground state.", "The ground state's moments on plutonium are the spins alone, without the orbital moments that spin–orbit coupling brings. The real moments on plutonium, and their order, may be quite different, or they may vanish."]}, "run_times": {"this_property": ["Our DFT code, r²SCAN+rVV10 single point with Bader charges (24 atoms, 72 k-points, spin-polarised): 3.1 min on 16 vCPUs (Intel Xeon)."]}}